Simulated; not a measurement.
{"formula": "NaAsSe3", "space_group": "P2_1", "property": "spin–orbit splittings at the band edges", "method": {"name": "r²SCAN with spin–orbit coupling", "program": "dft", "known_error": "In our tests on 11 semiconductors with no atom heavier than tellurium, r²SCAN's split-off energies were typically 5% under the measured ones (in Carrier and Wei, arXiv:cond-mat/0403409), while its gaps are usually too narrow, and its spin splittings have had only one test against measurement (Sakano et al., arXiv:1205.3005)."}, "notes": ["The bands, and so the gap, were made self-consistent with spin–orbit coupling, with no atom moved.", "Coordinates of k are in the reciprocal axes of the conventional cell."], "caution": "The crystal's structure or ground state is in some doubt; see the notes after the results.", "structure": {"cell": {"a": 5.392, "b": 5.707, "c": 8.755, "beta": 92.6}, "sites": [["Na", "2a", 0.1082, 0, 0.3532], ["As", "2a", 0.3257, 0.8837, 0.906], ["Se", "2a", 0.1052, 0.5029, 0.336], ["Se", "2a", 0.2883, 0.3047, 0.9457], ["Se", "2a", 0.4788, 0.8711, 0.6485]], "relaxed_in": "r²SCAN+rVV10", "starting_structure": "a calculated one from the Alexandria database"}, "values": {"r²SCAN_gap_without_the_coupling_eV": 0.94, "r²SCAN_gap_with_the_coupling_eV": 0.89, "valence_top_at": "near k = (0.44, 0.4, −0.38)", "conduction_bottom_at": "zone-boundary point k = (0.5, 0, 0)", "valence_spin_splitting_meV": 40, "conduction_spin_splitting_meV": 0, "conduction_spin_splitting_coefficient_α_eV_Å": 0.12}, "ground_state": {"method": "r²SCAN+rVV10", "program": "dft", "energy_above_hull_meV_per_atom": 93, "magnetic_order": "none"}, "notes_on_the_results": {"notes": ["Without the coupling, neither edge is a threefold level that lies clear of the other bands, so no split-off energy is given.", "Spins at the valence edge: the band's two branches lie 40 meV apart. The edge lies 0.161 Å⁻¹ from the zone-boundary point k = (0.5, 0.5, −0.5), where time reversal makes them meet, and 56 meV higher than the band there. That is more than the splitting, so the edge has been moved by something else, and no linear coefficient describes it. Close to that point the band's branches part by 2αk, with α of 0.13 eV Å along [0 1 0] and next to nothing across it, which doesn't count as the edge's.", "Spins at the conduction edge: the band's two branches lie within 1 meV of each other. Near the zone-boundary point k = (0.5, 0, 0) they part by 2αk, with a linear coefficient α of 0.12 eV Å roughly along [2 0 −1], under 0.05 roughly along [1 0 1], and next to nothing at right angles to both. The spins keep mostly to one axis, roughly along [2 0 −3]. Their component along it makes up 91% of their squared length, with each direction of k weighted by its splitting squared. Rashba's pattern makes up 5% of the spins' squared length, with the same weights.", "The remaining notes are on the crystal's structure and ground state.", "At its size, the gap in r²SCAN+rVV10 is typically 20 to 40% too narrow, by our tests, and can be under half the real one."]}, "run_times": {"this_property": ["r²SCAN single point, 2 runs (10 atoms): 12 s (36 k-points) and 36 s (150 k-points) on 4 vCPUs (Intel Xeon).", "r²SCAN single point with band energies, 4 runs (10 atoms, 36 k-points): from 21 s (bands at 17 k-points) to 44 s (bands at 66 k-points) on 4 vCPUs (Intel Xeon), summing to 1.9 min.", "r²SCAN+SOC single point with band energies (10 atoms, 36 k-points, with a search for the band edges over many further k-points): 84 s on 16 vCPUs (Intel Xeon).", "Together these used 33 vCPU-minutes."]}}